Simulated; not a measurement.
{"formula": "Pd2InSi", "space_group": "Pmmn", "property": "plasma frequency and Fermi velocity", "method": {"name": "r²SCAN", "program": "The DFT code and BoltzTraP2 26.3.1", "known_error": "In our tests on 28 metals, its plasma frequencies missed the measured ones by 13% in the median and were mostly too high, most of all in the magnets Fe and FeSn, at 1.7 and 2.6 times the measured."}, "notes": ["BoltzTraP2 interpolated the bands from 630 irreducible k-points. The sums over the Fermi surface are at 300 K, without spin–orbit coupling. The plasma frequency is Drude's, unscreened. All electrons are taken to have one mean free path λ, which isn't calculated. Correlations that make electrons heavier are left out."], "structure": {"origin_choice": 2, "cell": {"a": 3.57, "b": 6.098, "c": 6.413}, "sites": [["Pd", "4e", 0.25, 0.0043, 0.1888], ["In", "2a", 0.25, 0.25, 0.5651], ["Si", "2b", 0.25, 0.75, 0.9007]], "relaxed_in": "r²SCAN", "starting_structure": "a calculated one from the Alexandria database"}, "values": {"plasma_frequency_eV": 5.62, "rms_fermi_velocity_1e5_m_per_s": 8.68, "resistivity_times_mean_free_path_1e-16_ohm_m2": 14.1, "lowest_plasma_frequency_eV": 4.72, "highest_plasma_frequency_eV": 6.26, "resistivity_times_mean_free_path_along_best_axis_1e-16_ohm_m2": 12.2, "resistivity_times_mean_free_path_along_worst_axis_1e-16_ohm_m2": 19.5}, "ground_state": {"method": "r²SCAN", "program": "dft", "energy_above_hull_meV_per_atom": 49, "magnetic_order": "none"}, "notes_on_the_results": {"notes": ["The plasma frequency is 6.26 eV along a, 5.79 along b and 4.72 along c, with a root mean square of 5.62. On their own k-mesh, these sums have 0.28 states per eV and atom at the Fermi level.", "The resistivity times λ is 12.2 × 10⁻¹⁶ Ω m² along a, 12.6 along b and 19.5 along c, with a harmonic mean of 14.1.", "The remaining notes are on the crystal's structure and ground state.", "The crystal lies 49 meV per atom above another structure of this formula, one built by analogy with a form of Pd₂InSb, in space group P2_1/c."]}, "run_times": {"this_property": ["r²SCAN single point with band energies (8 atoms, 320 k-points, bands at 105 k-points): 29 s on 4 vCPUs (Intel Xeon).", "r²SCAN single point with band energies, 4 runs (8 atoms, 320 k-points): from 7 s (bands at 252 k-points) to 19 s (bands at 320 k-points) on 16 vCPUs (Intel Xeon), summing to 54 s.", "BoltzTraP2, band interpolation and Boltzmann transport, 3 runs (8 atoms, 6 bands): from 15 s (630 irreducible k-points) to 21 s (252 irreducible k-points) on 4 vCPUs (AMD EPYC), summing to 53 s.", "Together these used 20 vCPU-minutes."]}}